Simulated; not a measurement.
{"formula": "Co2ZnAl", "space_group": "P4/mmm", "property": "plasma frequency and Fermi velocity", "method": {"name": "r²SCAN", "program": "The DFT code and BoltzTraP2 26.3.1", "known_error": "In our tests on 28 metals, its plasma frequencies missed the measured ones by 13% in the median and were mostly too high, most of all in the magnets Fe and FeSn, at 1.7 and 2.6 times the measured."}, "notes": ["BoltzTraP2 interpolated the bands from 343 irreducible k-points. The sums over the Fermi surface are at 300 K, without spin–orbit coupling, averaged over magnetic domains. The plasma frequency is Drude's, unscreened. All electrons are taken to have one mean free path λ, which isn't calculated. Correlations that make electrons heavier are left out.", "These are the figures of the magnetic order that is given, and can change much with that order.", "The remaining notes are on the crystal's structure and ground state.", "r²SCAN puts the magnetic metals Cr, Fe and Co too low in energy beside many of their compounds, so one that has been made can seem unstable, most of all where that element is among its competing phases.", "r²SCAN can give a metal moments that are too large, or that the real one lacks, and can choose the wrong order."], "caution": "The crystal's structure or ground state is in some doubt; see the notes after the results.", "values": {"plasma_frequency_eV": 2.89, "rms_fermi_velocity_1e5_m_per_s": 2.55, "resistivity_times_mean_free_path_1e-16_ohm_m2": 16.7, "lowest_plasma_frequency_eV": 2.85, "highest_plasma_frequency_eV": 2.96, "resistivity_times_mean_free_path_along_best_axis_1e-16_ohm_m2": 14.6, "resistivity_times_mean_free_path_along_worst_axis_1e-16_ohm_m2": 18.0}, "structure": {"cell": {"a": 4.069, "c": 2.808}, "sites": [["Co", "2e", 0, 0.5, 0.5], ["Zn", "1a", 0, 0, 0], ["Al", "1c", 0.5, 0.5, 0]], "relaxed_in": "r²SCAN", "starting_structure": "a calculated one from the Alexandria database"}, "ground_state": {"method": "r²SCAN", "program": "dft", "energy_above_hull_meV_per_atom": 102, "magnetic_order": "antiferromagnetic"}, "notes_on_the_results": {"notes": ["The plasma frequency is 2.85 eV in the ab plane and 2.96 along c, with a root mean square of 2.89. On their own k-mesh, these sums have 0.57 states per eV and atom at the Fermi level.", "The resistivity times λ is 18.0 × 10⁻¹⁶ Ω m² in the ab plane and 14.6 along c, with a harmonic mean of 16.7.", "The remaining notes are on the crystal's structure and ground state.", "Another structure of this formula, one built by analogy with a form of Rh₂ZnAl, in space group Fm-3m, lies 6 meV per atom below the crystal.", "In its magnetic order, a distortion strains the crystal by up to 2.6%, which is averaged out in the structure that is given."]}, "run_times": {"this_property": ["r²SCAN single point with band energies, 3 runs (8 atoms, 2,304 k-points, spin-polarised): from 27 s (bands at 320 k-points) to 37 s (bands at 145 k-points) on 16 vCPUs (Intel Xeon), summing to 99 s.", "BoltzTraP2, band interpolation and Boltzmann transport, 2 runs (8 atoms, 12 bands): 9 s (145 irreducible k-points) and 10 s (343 irreducible k-points) on 4 vCPUs (AMD EPYC).", "Together these used 28 vCPU-minutes."]}}